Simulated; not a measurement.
{"formula": "Ti6In2Ge", "space_group": "P-62m", "property": "relaxed structure and formation energy", "method": {"name": "r²SCAN", "program": "dft", "known_error": "On alloys and other crystals with few anions or none in our tests, it missed measured formation enthalpies by 0.05 eV per atom and volumes by 1.5% on average. Its competing phases and elements may have used any of our builds. Put on one zero, their energies agreed within 0.13 meV per atom in nine of ten, but about one magnetic run in fifty ended in another state."}, "notes": ["A learned potential took the relaxation's first steps, and DFT finished it. No distortion of lower symmetry was looked for, except any that an order of spins or orbitals brings, so the crystal may be unstable against one.", "The hull is built from a list of measured and predicted phases of these elements, in the same method. Most of those were relaxed by a learned potential and then loosely by DFT, which in a few left the potential's cell as it was.", "In our tests the cohesive energies of 22 transition metals missed by 0.4 eV per atom on average, and a compound carries its elements' errors in proportion.", "The states at the Fermi level are averaged over about 0.1 eV.", "A label such as Ti1 counts that element's sites, in the structure's order.", "Our list of phases has no other structure of this formula, so none was compared.", "r²SCAN can give a metal moments that are too large, or that the real one lacks, and can choose the wrong order."], "caution": "Some of these results are doubtful; see the notes after them.", "values": {"formation_energy_eV_per_atom": -0.325, "energy_above_hull_meV_per_atom": 53, "cohesive_energy_eV_per_atom": 4.41, "band_gap_eV": 0.0, "states_at_fermi_level_per_eV_per_atom": 0.69, "unenhanced_sommerfeld_coefficient_mJ_per_K2_per_mol_of_atoms": 1.63, "density_g_per_cm3": 5.94, "volume_Å3_per_atom": 18.3, "magnetic_order": "antiferromagnetic", "kind_of_order_is_decided_in_this_method": true, "net_moment_μB_per_formula_unit": 0.0, "dimensions_of_bonding": 3, "is_polar": false, "nearest_neighbours_Å": {"Ti–Ge": 2.56, "Ti–In": 2.85}, "neighbours": {"Ti1": "2 Ge at 2.56 Å (82° apart), 2 In at 2.85 Å and 10 Ti (4 at 2.98, 2 at 3.28 and 4 at 3.35 Å)", "Ti2": "1 Ge at 2.78 Å, 4 In at 2.92 Å and 8 Ti (4 at 2.98, 2 at 3.28 and 2 at 3.35 Å)", "In": "9 Ti (3 at 2.85 and 6 at 2.92 Å) and 2 In at 3.35 Å", "Ge": "9 Ti (6 at 2.56 and 3 at 2.78 Å)"}, "shortest_distances_of_other_pairs_Å": {"Ge–Ge": 3.35}, "lowest_mixture_of_other_formulas": [{"formula": "Ti2In", "space_group": "I4/mmm", "share_of_atoms": 0.556, "formation_energy_eV_per_atom": -0.227, "structure_is_from": "OQMD"}, {"formula": "Ti5Ge3", "space_group": "P6_3/mcm", "share_of_atoms": 0.296, "formation_energy_eV_per_atom": -0.75, "structure_is_from": "the Materials Project"}, {"formula": "Ti3In", "space_group": "I4/mmm", "share_of_atoms": 0.148, "formation_energy_eV_per_atom": -0.197, "structure_is_from": "the Materials Project"}], "energy_above_that_mixture_meV_per_atom": 53}, "structure": {"cell": {"a": 7.536, "c": 3.349}, "sites": [["Ti", "3f", 0.2566, 0, 0], ["Ti", "3g", 0.6313, 0, 0.5], ["In", "2c", "1/3", "2/3", 0], ["Ge", "1b", 0, 0, 0.5]], "relaxed_in": "r²SCAN", "before_relaxation": {"source": "a calculated one from the Alexandria database", "space_group": "P-62m", "cell": {"a": 7.488, "c": 3.391}, "sites": [["Ti", "3f", 0.2565, 0, 0], ["Ti", "3g", 0.6271, 0, 0.5], ["In", "2c", "1/3", "2/3", 0], ["Ge", "1b", 0, 0, 0.5]]}}, "notes_on_the_results": {"notes": ["The formation energy is relative to ω-Ti (lower in r²SCAN than its usual form), tetragonal In and diamond Ge.", "In its magnetic order, a distortion strains the crystal by up to 0.4% and shifts atoms by up to 0.03 Å, which is averaged out in the structure that is given."]}, "run_times": {"relaxation_and_ground_state": ["The learned potential PET-MAD, first guess at the structure, which DFT may not use (9 atoms): 9 s on 4 vCPUs (AMD EPYC).", "r²SCAN single point, 11 runs (9 atoms): from 15 s (324 k-points, light settings) to 62 s (324 k-points, spin-polarised, light settings) on 4 vCPUs (AMD EPYC), summing to 8.2 min.", "r²SCAN single point, 7 runs (spin-polarised): from 16 s to 52 s (both of those: 18 atoms, 162 k-points, light settings) on 16 vCPUs (AMD EPYC), summing to 3.7 min.", "r²SCAN relaxation, 6 runs (spin-polarised): from 25 s (9 atoms, 735 k-points, 4 steps) to 3.9 min (18 atoms, 120 k-points, 15 steps) on 16 vCPUs (AMD EPYC), summing to 8.5 min.", "r²SCAN single point (9 atoms, 324 k-points, spin-polarised, light settings): 2.2 min on 4 vCPUs (AMD EPYC).", "r²SCAN single point (9 atoms, 324 k-points, spin-polarised, light settings): 84 s on 16 vCPUs (AMD EPYC).", "r²SCAN single point with band energies (18 atoms, 392 k-points, bands at 201 k-points, spin-polarised): 3.4 min on 16 vCPUs (AMD EPYC).", "Together these used 5.2 vCPU-hours."]}}